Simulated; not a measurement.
{"formula": "CsCeCdSe3", "space_group": "Cmcm", "property": "relaxed structure and ground state", "method": {"name": "vdW-DF2", "program": "VASP 6.6.1", "in_general": "The crystal is relaxed with density functional theory in VASP, a plane-wave PAW code, using vdW-DF2, a nonlocal van der Waals functional, with spin. DFT starts from a learned potential's guess (PET-MAD or PET-OMat) where that lies near the starting structure, and from the starting structure too where the guess goes far. A few collinear magnetic orders are tried wherever a moment survives, and the relaxation keeps the starting symmetry unless such an order lowers it. All this is at 0 K, for perfectly ordered crystals, without zero-point energy, spin–orbit coupling or a Hubbard U. VASP gives the energies, forces and stresses, and our own optimiser moves the atoms and the cell, with the stress corrected for the finite cutoff.", "caveats": ["A partly filled f shell can have several states, which VASP didn't search, so this one may not be the lowest. We haven't tested this functional against measurements on such crystals."]}, "notes": ["Ce's 4f electrons are in the valence. Functionals often place such levels poorly, and we haven't tested vdW-DF2 on them.", "A partly filled f shell can have several states, which VASP didn't search, so this one may not be the lowest. We haven't tested this functional against measurements on such crystals."], "caution": "Some of these results are doubtful; see the notes after them.", "values": {"volume_Å3_per_atom": 36.54, "density_g_per_cm3": 4.71, "formation_energy_eV_per_atom": -1.467, "band_gap_eV": 0.57, "least_direct_gap_eV": 0.57, "magnetic_order": "antiferromagnetic", "net_spin_moment_μB_per_formula_unit": 0.0, "largest_atomic_spin_moment_μB": 1.02}, "structure": {"cell": {"a": 4.561, "b": 16.251, "c": 11.833}, "sites": [["Cs", "4c", 0, 0.2589, 0.25], ["Ce", "4a", 0, 0, 0], ["Cd", "4c", 0, 0.5431, 0.25], ["Se", "4c", 0, 0.9404, 0.25], ["Se", "8f", 0, 0.3766, 0.551]], "relaxed_in": "vdW-DF2", "starting_structure": "a measured one from the Crystallography Open Database", "before_relaxation": {"space_group": "Cmcm", "cell": {"a": 4.388, "b": 15.758, "c": 11.424}, "sites": [["Cs", "4c", 0, 0.2578, 0.25], ["Ce", "4a", 0, 0, 0], ["Cd", "4c", 0, 0.5401, 0.25], ["Se", "4c", 0, 0.9396, 0.25], ["Se", "8f", 0, 0.3764, 0.5535]]}}, "measured": ["Measured at 153 K: a = 4.388 Å, b = 15.758 Å and c = 11.424 Å (Mitchell et al., Inorganic Chemistry, 2003; COD 4313789). The relaxed volume is 11.0% larger. In the measured cell, the relaxed fractional coordinates put every atom within 0.05 Å of its measured place."], "notes_on_the_results": {"notes": ["Relaxed CsCeCdSe₃: space group Cmcm, 12 atoms in the primitive cell, 36.54 Å³ per atom, 4.71 g/cm³", "Neighbours: Cs has 8 Se (2 at 3.73, 4 at 3.95 and 2 at 4.04 Å). Ce has 6 Se (4 at 3.10 and 2 at 3.11 Å) [CeSe₆ octahedron, angles 85 to 95°]. Cd has 4 Se (2 at 2.69 and 2 at 2.83 Å) [CdSe₄ tetrahedron, angles 107 to 122°]. Se1 has 2 Cd at 2.83 Å (108° apart), 2 Ce at 3.11 Å and 2 Cs at 3.73 Å. Se2 has 1 Cd at 2.69 Å, 2 Ce at 3.10 Å and 3 Cs (2 at 3.95 and 1 at 4.04 Å). The shortest Ce–Cd distance is 3.80 Å.", "Formation energy: −1.467 eV per atom, from bcc Cs (space group Im-3m), fcc Ce (space group Fm-3m), hcp Cd (space group P6_3/mmc) and trigonal Se (space group P3_121).", "Magnetism: undecided, since the lowest states are too close to rank with confidence. One has a net moment of 1.0 μB per formula unit, and the results here are for another, which is antiferromagnetic, with no net moment. Spins are parallel out to 4.56 Å, and opposed in all of the Ce–Ce pairs at 5.92 Å and in all at 7.47 Å. The spins form alternating (001) layers, 5.9 Å apart. The pairs that Se bridges at over 140° are Ce–Se–Ce at 5.92 Å (144°), all opposed. The moments within atomic spheres, whose radii are about 0.4 of each atom's shortest bond and so grow with it, are Ce ±1.02 μB.", "This is the lowest state found from ten collinear starts. On the structure relaxed from parallel spins, rougher runs with fewer k-points give the states these energies in meV per Ce, by the share of Ce–Ce pairs that are opposed: all at 4.56 Å, all at 5.92 Å and half at 8.44 Å, −181; all at 4.56 Å, half at 5.92 Å and half at 8.44 Å, −181; all at 4.56 Å, none at 5.92 Å and half at 8.44 Å, −181; none at 4.56 Å, all at 5.92 Å and all at 8.44 Å, −181; this order (none at 4.56 Å, all at 5.92 Å and none at 8.44 Å), −181; parallel, 0. With each relaxed and with the full k-points, this state lies 0.1 meV per Ce below parallel spins. The order that is lowest in the list has no final run to set against this one, so the pattern of the opposed spins is in doubt. The list leaves out further states, from −181 up. In the list, the state at 0 is a metal.", "The list's differences are far larger than the final runs', so its states probably have other fillings of the orbitals, and those differences aren't couplings of the spins.", "Band gap (vdW-DF2): 0.57 eV, direct, at the zone-boundary point k = (0.5, 0.5, 0). The conduction bands are as low at Γ, to within 0.01 eV. Here k is in the reciprocal axes of the conventional cell."], "on_the_method": {"caveats": ["The order that is lowest in the list has no final run to set against this one, so the pattern of the opposed spins is in doubt."]}}, "run_times": {"this_calculation": ["VASP, vdW-DF2 single point, 8 runs (12 atoms): from 2.0 min (81 k-points, light settings) to 36 min (80 k-points, spin-polarised) on 16 vCPUs, summing to 94 min.", "VASP, vdW-DF2 single point, 7 runs (24 atoms, 40 k-points, spin-polarised, light settings): 6.3 to 93 min each on 32 vCPUs, summing to 3.1 h.", "The learned potential PET-OMat, finite-difference Hessian to precondition DFT's relaxation, 3 runs (12 atoms): 8 to 12 s each on 4 vCPUs, summing to 29 s.", "VASP, vdW-DF2 relaxation, 4 runs (12 atoms, spin-polarised): from 11 min (81 k-points, 3 steps) to 59 min (120 k-points, 5 steps) on 16 vCPUs, summing to 2.4 h.", "VASP, vdW-DF2 single point with band energies (12 atoms, 81 k-points, bands at 171 k-points, spin-polarised): 19 min on 16 vCPUs (Intel Xeon).", "Together these used 170 vCPU-hours."]}}